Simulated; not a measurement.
{"formula": "Fe11Si", "space_group": "Cmmm", "property": "relaxed structure and formation energy", "method": {"name": "r²SCAN", "program": "dft", "known_error": "On magnetic metals in our tests, it missed measured formation enthalpies by 0.08 eV per atom and volumes by 2% on average. Its competing phases and elements may have used one too. Put on one zero, their energies agreed within 0.13 meV per atom in nine of ten, but about one magnetic run in fifty ended in another state."}, "notes": ["A learned potential took the relaxation's first steps, and DFT finished it. No distortion of lower symmetry was looked for, except any that an order of spins or orbitals brings, so the crystal may be unstable against one.", "The hull is built from a list of measured and predicted phases of these elements, in the same method. Most of those were relaxed by a learned potential and then loosely by DFT, which in a few left the potential's cell as it was.", "In our tests the cohesive energies of 22 transition metals missed by 0.4 eV per atom on average, and a compound carries its elements' errors in proportion.", "The states at the Fermi level are averaged over about 0.1 eV.", "A label such as Fe1 counts that element's sites, in the structure's order.", "The formation energy is relative to ferromagnetic bcc Fe and diamond Si.", "Our list of phases has no other structure of this formula, so none was compared.", "r²SCAN puts the magnetic metals Cr, Fe and Co too low in energy beside many of their compounds, so one that has been made can seem unstable, most of all where that element is among its competing phases. In our tests, the formation energies of CoSb, Co₂P, Zr₂Co, HfCo₂, FeGe, FeSi and Cr₃Si lay about 0.1 to 0.2 eV per atom above measured ones, but those of Pt's alloys with Cr or Fe (CrPt₃, FePt, FePt₃ and Fe₃Pt) lay about as far below.", "r²SCAN can give a metal moments that are too large, or that the real one lacks, and can choose the wrong order."], "structure": {"cell": {"a": 4.028, "b": 12.113, "c": 5.697}, "sites": [["Fe", "2a", 0, 0, 0], ["Fe", "4i", 0, 0.3336, 0], ["Fe", "4j", 0, 0.336, 0.5], ["Fe", "4l", 0, 0.5, 0.2474], ["Fe", "8n", 0, 0.167, 0.2514], ["Si", "2d", 0, 0, 0.5]], "relaxed_in": "r²SCAN", "before_relaxation": {"source": "a guess, made by putting other elements into another crystal's structure, and relaxing or resizing it with learned potentials", "space_group": "Cmmm", "cell": {"a": 4.019, "b": 12.083, "c": 5.713}, "sites": [["Fe", "2a", 0, 0, 0], ["Fe", "4i", 0, 0.3335, 0], ["Fe", "4j", 0, 0.3361, 0.5], ["Fe", "4l", 0, 0.5, 0.248], ["Fe", "8n", 0, 0.1677, 0.2508], ["Si", "2d", 0, 0, 0.5]]}}, "values": {"formation_energy_eV_per_atom": -0.087, "energy_above_hull_meV_per_atom": 2, "cohesive_energy_eV_per_atom": 4.75, "band_gap_eV": 0.0, "states_at_fermi_level_per_eV_per_atom": 0.63, "unenhanced_sommerfeld_coefficient_mJ_per_K2_per_mol_of_atoms": 1.5, "density_g_per_cm3": 7.68, "volume_Å3_per_atom": 11.58, "magnetic_order": "ferromagnetic", "kind_of_order_is_decided_in_this_method": true, "net_moment_μB_per_formula_unit": 28.01, "dimensions_of_bonding": 3, "is_polar": false, "nearest_neighbours_Å": {"Fe–Fe": 2.45, "Fe–Si": 2.47}, "neighbours": {"Fe1": "12 Fe (4 at 2.46, 4 at 2.48 and 4 at 2.85 Å) and 2 Si at 2.85 Å", "Fe2": "14 Fe (8 at 2.46 to 2.47 and 6 at 2.85 to 2.86 Å)", "Fe3": "12 Fe (8 at 2.45 to 2.49 and 4 at 2.85 to 2.90 Å) and 2 Si at 2.83 Å", "Fe4": "12 Fe (6 at 2.45 to 2.46 and 6 at 2.82 to 2.88 Å) and 2 Si at 2.48 Å", "Fe5": "13 Fe (7 at 2.46 to 2.49 and 6 at 2.83 to 2.86 Å) and 1 Si at 2.47 Å", "Si": "14 Fe (8 at 2.47 to 2.48 and 6 at 2.83 to 2.85 Å)"}, "lowest_mixture_of_other_formulas": [{"formula": "Fe10Si", "space_group": "C2/m", "share_of_atoms": 0.611, "formation_energy_eV_per_atom": -0.097, "structure_is_by_analogy": true}, {"formula": "Fe13Si", "space_group": "P2/m", "share_of_atoms": 0.389, "formation_energy_eV_per_atom": -0.077, "structure_is_from": "our own calculations"}], "energy_above_that_mixture_meV_per_atom": 2}, "notes_on_the_results": {"notes": ["The relaxed crystal is itself among the listed phases, one built by analogy with a form of Fe₆Al₅Si."]}, "run_times": {"relaxation_and_ground_state": ["The learned potential PET-OMat, first guess at the structure, which DFT may not use (12 atoms): 9 s on 4 vCPUs (AMD EPYC).", "r²SCAN single point, 19 runs (12 atoms): from 13 s (216 k-points, light settings) to 33 s (216 k-points, spin-polarised, light settings) on 4 vCPUs (AMD EPYC), summing to 7.3 min.", "r²SCAN single point, 21 runs (spin-polarised): from 13 s (12 atoms, 216 k-points, light settings) to 38 s (24 atoms, 288 k-points) on 16 vCPUs (AMD EPYC), summing to 5.8 min.", "r²SCAN relaxation, 4 runs (spin-polarised): from 22 s (24 atoms, 140 k-points, 2 steps) to 47 s (24 atoms, 162 k-points, 5 steps) on 16 vCPUs (AMD EPYC), summing to 2.5 min.", "r²SCAN single point, with its SCF unconverged (12 atoms, 216 k-points, spin-polarised, light settings): 3.6 min on 4 vCPUs (AMD EPYC).", "r²SCAN single point (12 atoms, 216 k-points, spin-polarised, light settings): 83 s on 16 vCPUs (AMD EPYC).", "r²SCAN single point (24 atoms, 120 k-points, spin-polarised, light settings): 7.4 min on 32 vCPUs (AMD EPYC).", "r²SCAN single point with band energies (12 atoms, 576 k-points, bands at 261 k-points, spin-polarised): 26 s on 16 vCPUs (AMD EPYC).", "Together these used 7.4 vCPU-hours."]}}